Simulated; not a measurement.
{"subject": "A step of wet etching: the Si–Ge bond of Si(OH)–Ge at a corner of a ten-atom cage cut from silicon and capped with H, as on a (111) face, with Si elsewhere, attacked in water by peracetic acid, as an oxidant, with 3 further water molecules", "context": "The cluster is a free molecule that stands for one site of SiGe, with no lattice to hold it. The etchant is met in mixtures of HF, H₂O₂ and acetic acid. Clusters and etchants are crossed systematically, so this needn't be a workable etch, and one step's rate isn't a film's etch rate.", "cluster_smiles": "O[Si:1]12[SiH2][SiH]3[SiH2][SiH]([SiH2][SiH]([SiH2]3)[GeH2:2]1)[SiH2]2", "etchant_smiles": "[OH:3][O:4]C(C)=O", "numbered_atoms": "1 is the centre, 2 leaves it, and 3 or an atom like it attacks, and parts from 4. Protons on N, O, S and halogens are free to move, so the names are of the starting forms.", "total_charge": 0, "method": {"search": "A learned potential (OrbMol-v2), with a correction for the solvent that we fitted to DFT, searched at random for the complexes, intermediates and saddles, with protons passing directly or by way of the other molecules. It kept only paths on which the named etchant breaks the named bond, though a water may bind the centre too, and which leave the cluster's other bonds whole. So an attack by another of the molecules, on another bond or on a capping group may be faster. Most of that search ran on a quicker network that we taught to copy the potential, which then refined the lowest. All structures are closed shells, so no path by way of radicals, or of the solid's own electrons and holes, was searched.", "structures_and_vibrations": "B3LYP-D4 in PySCF, in a C-PCM continuum of water with SMD's radii (but at least 2 Å for metals), then converged the lowest candidates, followed each saddle downhill to both its ends by relaxations in short steps, and gave the vibrations, by differences of its forces. Its basis is def2-SVP on H to F, and def2-TZVP on heavier atoms without the main groups' f functions, with diffuse functions on N, chalcogens and halogens. Every structure, vibration and energy here is from DFT or beyond. ", "energies": "Final energies are single points by PySCF, in the def2-TZVPD basis with density fitting, in SMD's continuum of water at 25 °C, with SMD18's radii for Br and I and at least 2 Å for each metal. Elements past Kr have def2's scalar-relativistic core potentials, and there is no other relativity, no spin–orbit coupling and no counterpoise correction. The second continuum is C-PCM, with 1.2 times the van der Waals radii (1.32 Å for H, and at least 2.4 Å for metals) and no surface tensions. The values in a vacuum are on the same structures. There most ions with two or more negative charges don't bind their last electrons, which only the basis holds in.", "charges_and_bond_orders": "Charges, Wiberg's bond orders (both in intrinsic atomic orbitals) and frontier levels are ωB97M-V's in SMD. Atoms are numbered by their lines in that point's own structure, and angles are in degrees.", "free_energies": "A free energy adds to each method's energy the zero-point and thermal terms of a rigid rotor and harmonic oscillator, with Grimme's free-rotor entropy for soft modes, at 1 mol/L. Each state is the lowest arrangement that was found for it, with no symmetry number or entropy of conformers, so values are for one bond. Changes of conformer and of hydrogen bonds, the moves of protons away from an intermediate's centre or within the reactants' and products' complexes, and a metal's uptake of water are all taken to be fast.", "barriers_and_rates": "The barrier is the largest rise in free energy along the path, from the separate reactants, their complex, or any intermediate that is reached before that rise's top. B3LYP-D4, with estimated thermal terms, judges which minima off the path are so reached. But where such a minimum seemed deep enough to raise the barrier, and its way in lay within about 30 kJ/mol of that top, ωB97M-V at 25 °C settles it for all methods. Every method's barrier is along the path that is lowest by ωB97M-V, which needn't be its own lowest. Rates are Eyring's, with no tunnelling or recrossing. The continuum is that of pure water at 25 °C at every temperature, which is a rough stand-in for a hot or concentrated bath, and its own entropy is counted in the energy. Bringing molecules together costs a gas's entropy here, so a barrier from the separate reactants probably grows too fast with temperature, by roughly 15 kJ/mol in 100 K, and these rates give no reliable activation energy."}, "known_errors": "These calculations missed their check against measurements, in every method. On 31 measured rates of molecules in water, ωB97M-V's barriers are 13 kJ/mol (17%) off on average, which is over a hundredfold in rate. It orders 49 of 53 clearly different pairs of molecules' rates rightly, but its differences are about as far off as the measured ones are large. Against 19 etch rates of Si, Ge and their compounds, each taken as one site's barrier, it's 27 kJ/mol (30%) off, and orders only 16 of 21 clear pairs rightly, so it doesn't predict selectivities. Its 22 activation energies are 30 kJ/mol (51%) too low on average. No molecule tested an oxidation, fluoride's attack on Si, or any bond of Si or Ge but Si–O, and nothing tested HfO₂, ZrO₂, a low-k film or any III–V compound but AlN. For bonds of Ge, ωB97M-V rightly makes SiGe slower than Si in TMAH, but with a barrier 40 kJ/mol (46%) too high. That of Ge in H₂O₂ is 57 (83%) too high, which wrongly makes it slower than Si there, though it really etches far faster. In our oxidations by peroxides, ωB97M-V is on average 14 kJ/mol (about 12% of the barrier) above CCSD(T) at 100 highest saddles whose O–O is over 1.7 Å, by up to 49, but on average level with it at 292 shorter ones. So a barrier with a long O–O is probably too high, and its choice between two mechanisms with unlike O–O lengths is unreliable. The products' complex is the lowest oxidised form that was found, which may lie further steps beyond the last saddle. In our own tests, three new searches in place of the one, with an earlier and less thorough way of following them up, moved 102 barriers by 4 kJ/mol (6%) on average, 13 of them by over 10, and by at most 26. Converging and vibrating the structures again in a triple-zeta basis on every atom moved 21 smaller cases' barriers by 1.2 kJ/mol (1.4%) on average, and by at most 4. The forces leave out the grid's response. Adding it, on a finer grid, moved 34 structures' free energies by 0.3 kJ/mol on average (0.4% of a typical barrier), and by at most 3.", "separate_reactants": {"about": "The zero of every level is the cluster alone at 1 mol/L, and the etchant together with its waters at 1 mol/L, each in the continuum.", "cluster": {"centre": "Si2", "centre's_charge": 0.59, "centre's_neighbours": [{"atoms": "Si2–Ge10", "group": "GeH₂(Si), which leaves", "length_ang": 2.394, "bond_order": 0.96, "charge": 0.07}, {"atoms": "Si2–O1", "group": "OH", "length_ang": 1.681, "bond_order": 0.74, "charge": -0.89, "hydrogen_bonds_accepted": 0, "angle_from_the_leaving_atom": 107}, {"atoms": "Si2–Si3", "group": "SiH₂(Si)", "length_ang": 2.353, "bond_order": 0.95, "charge": 0.19, "angle_from_the_leaving_atom": 109}, {"atoms": "Si2–Si11", "group": "SiH₂(Si)", "length_ang": 2.353, "bond_order": 0.95, "charge": 0.19, "angle_from_the_leaving_atom": 109}], "highest_filled_eV": -9.025, "lowest_empty_eV": 0.227}, "etchant_with_its_waters": {"molecules": "C₂H₄O₃ + 3 H₂O", "highest_filled_eV": -11.032}}, "mechanism": "oxidation in several steps", "lowest_path_found": [{"point": "the reactants' complex", "molecules": "GeSi₉H₁₆O + C₂H₄O₃ + 3 H₂O", "free_energy_at_25_C_kJ_per_mol": {"ωB97M-V": 16.5, "PBE0-D3(BJ)": 12.2, "r²SCAN-D4": 15.3, "LC-ωPBE-D3(BJ)": 13.8, "ωB97M-V in C-PCM": 25.4}, "energy_without_thermal_terms_by_ωB97M-V_kJ_per_mol": -46.0, "centre": "Si2", "centre's_charge": 0.58, "centre's_neighbours": [{"atoms": "Si2–Ge10", "group": "GeH₂(Si), which leaves", "length_ang": 2.4, "bond_order": 0.95, "charge": 0.04}, {"atoms": "Si2–O1", "group": "OH", "length_ang": 1.673, "bond_order": 0.75, "charge": -0.88, "hydrogen_bonds_accepted": 1, "angle_from_the_leaving_atom": 111}, {"atoms": "Si2–Si3", "group": "SiH₂(Si)", "length_ang": 2.356, "bond_order": 0.94, "charge": 0.19, "angle_from_the_leaving_atom": 106}, {"atoms": "Si2–Si11", "group": "SiH₂(Si)", "length_ang": 2.348, "bond_order": 0.97, "charge": 0.2, "angle_from_the_leaving_atom": 112}]}, {"point": "saddle 1", "what": "Between the two ends of its descents, Si2–O12 forms and H36 moves from O12 to O17.", "unstable_mode_per_cm": "104i", "that_mode_mostly_changes": ["Si2–O12", "O12–H36"], "free_energy_at_25_C_kJ_per_mol": {"ωB97M-V": 70.8, "PBE0-D3(BJ)": 71.6, "r²SCAN-D4": 64.1, "LC-ωPBE-D3(BJ)": 76.7, "ωB97M-V in C-PCM": 80.4}, "energy_without_thermal_terms_by_ωB97M-V_kJ_per_mol": 6.6, "centre": "Si2", "centre's_charge": 0.69, "centre's_neighbours": [{"atoms": "Si2–Ge10", "group": "GeH₂(Si), which leaves", "length_ang": 2.494, "bond_order": 0.81, "charge": -0.07}, {"atoms": "Si2–O1", "group": "OH", "length_ang": 1.704, "bond_order": 0.69, "charge": -0.85, "hydrogen_bonds_accepted": 1, "angle_from_the_leaving_atom": 97}, {"atoms": "Si2–Si3", "group": "SiH₂(Si)", "length_ang": 2.348, "bond_order": 0.95, "charge": 0.2, "angle_from_the_leaving_atom": 96}, {"atoms": "Si2–Si11", "group": "SiH₂(Si)", "length_ang": 2.351, "bond_order": 0.94, "charge": 0.2, "angle_from_the_leaving_atom": 96}, {"atoms": "Si2–O12", "group": "O(O)", "length_ang": 2.178, "bond_order": 0.22, "charge": -0.48, "hydrogen_bonds_accepted": 1, "angle_from_the_leaving_atom": 175}], "other_changing_bonds": [{"atoms": "O12–H36", "length_ang": 1.365, "bond_order": 0.29}, {"atoms": "O17–H36", "length_ang": 1.092, "bond_order": 0.55}]}, {"point": "intermediate 1", "what": "an adduct", "molecules": "GeSi₉C₂H₁₉O₄⁻ + H₃O⁺ + 2 H₂O", "free_energy_at_25_C_kJ_per_mol": {"ωB97M-V": 66.0, "PBE0-D3(BJ)": 67.7, "r²SCAN-D4": 58.4, "LC-ωPBE-D3(BJ)": 75.1, "ωB97M-V in C-PCM": 74.2}, "energy_without_thermal_terms_by_ωB97M-V_kJ_per_mol": -1.7, "centre": "Si2", "centre's_charge": 0.78, "centre's_neighbours": [{"atoms": "Si2–Ge10", "group": "GeH₂(Si), which leaves", "length_ang": 2.57, "bond_order": 0.71, "charge": -0.14}, {"atoms": "Si2–O1", "group": "OH", "length_ang": 1.719, "bond_order": 0.65, "charge": -0.83, "hydrogen_bonds_accepted": 1, "angle_from_the_leaving_atom": 92}, {"atoms": "Si2–Si3", "group": "SiH₂(Si)", "length_ang": 2.355, "bond_order": 0.93, "charge": 0.17, "angle_from_the_leaving_atom": 92}, {"atoms": "Si2–Si11", "group": "SiH₂(Si)", "length_ang": 2.355, "bond_order": 0.93, "charge": 0.17, "angle_from_the_leaving_atom": 91}, {"atoms": "Si2–O12", "group": "O(O)", "length_ang": 1.933, "bond_order": 0.36, "charge": -0.52, "hydrogen_bonds_accepted": 1, "angle_from_the_leaving_atom": 173}]}, {"point": "saddle 2", "what": "Between the two ends of its descents, Ge10–O12 forms, Si2–Ge10 breaks and O12–O13 breaks.", "unstable_mode_per_cm": "352i", "that_mode_mostly_changes": ["O12–O13", "Ge10–O12"], "free_energy_at_25_C_kJ_per_mol": {"ωB97M-V": 88.0, "PBE0-D3(BJ)": 80.4, "r²SCAN-D4": 51.5, "LC-ωPBE-D3(BJ)": 108.6, "ωB97M-V in C-PCM": 94.6}, "energy_without_thermal_terms_by_ωB97M-V_kJ_per_mol": 23.3, "centre": "Si2", "centre's_charge": 0.83, "centre's_neighbours": [{"atoms": "Si2–Ge10", "group": "GeH₂(Si), which leaves", "length_ang": 2.493, "bond_order": 0.75, "charge": 0.02}, {"atoms": "Si2–O1", "group": "OH", "length_ang": 1.73, "bond_order": 0.63, "charge": -0.83, "hydrogen_bonds_accepted": 1, "angle_from_the_leaving_atom": 126}, {"atoms": "Si2–Si3", "group": "SiH₂(Si)", "length_ang": 2.361, "bond_order": 0.91, "charge": 0.15, "angle_from_the_leaving_atom": 120}, {"atoms": "Si2–Si11", "group": "SiH₂(Si)", "length_ang": 2.462, "bond_order": 0.79, "charge": 0.06, "angle_from_the_leaving_atom": 91}, {"atoms": "Si2–O12", "group": "O(O)", "length_ang": 1.795, "bond_order": 0.48, "charge": -0.53, "hydrogen_bonds_accepted": 1, "angle_from_the_leaving_atom": 74}], "other_changing_bonds": [{"atoms": "Ge10–O12", "length_ang": 2.636, "bond_order": 0.12}, {"atoms": "O12–O13", "length_ang": 1.572, "bond_order": 0.81}]}, {"point": "the products' complex", "molecules": "GeSi₉H₁₆O₂ + C₂H₄O₂ + 3 H₂O", "free_energy_at_25_C_kJ_per_mol": {"ωB97M-V": -420.5, "PBE0-D3(BJ)": -401.5, "r²SCAN-D4": -406.7, "LC-ωPBE-D3(BJ)": -416.7, "ωB97M-V in C-PCM": -408.8}, "energy_without_thermal_terms_by_ωB97M-V_kJ_per_mol": -488.5, "centre": "Si2", "centre's_charge": 1.07, "centre's_neighbours": [{"atoms": "Si2–Ge10", "group": "GeH₂(O)(Si), which leaves", "length_ang": 3.244, "bond_order": 0, "charge": 0.66}, {"atoms": "Si2–O1", "group": "OH", "length_ang": 1.659, "bond_order": 0.77, "charge": -0.89, "hydrogen_bonds_accepted": 1}, {"atoms": "Si2–Si3", "group": "SiH₂(Si)", "length_ang": 2.368, "bond_order": 0.91, "charge": 0.13}, {"atoms": "Si2–Si11", "group": "SiH₂(Si)", "length_ang": 2.344, "bond_order": 0.93, "charge": 0.18}, {"atoms": "Si2–O12", "group": "O(Ge)", "length_ang": 1.649, "bond_order": 0.75, "charge": -0.95, "hydrogen_bonds_accepted": 1}]}], "barrier": {"at_25_C_kJ_per_mol": {"ωB97M-V": 88.0, "PBE0-D3(BJ)": 80.4, "r²SCAN-D4": 64.1, "LC-ωPBE-D3(BJ)": 108.6, "ωB97M-V in C-PCM": 94.6}, "range_over_the_methods_kJ_per_mol": 44.5, "that_range_as_percent_of_ωB97M-V's_barrier": 51, "by_ωB97M-V_it_runs": "from the separate reactants to saddle 2", "its_parts_by_ωB97M-V_kJ_per_mol": {"energy_in_a_vacuum": 17.1, "the_continuum": 6.2, "zero_point_energy": 4.0, "thermal_enthalpy": -2.2, "minus_T_times_entropy": 62.9}, "the_same_rise_by_the_structures'_B3LYP-D4_kJ_per_mol": 82.6}, "rates": [{"celsius": 25, "barrier_by_ωB97M-V_kJ_per_mol": 88.0, "log10_of_the_rate_per_second_with_1_mol_per_L_of_etchant": {"ωB97M-V": -2.6, "PBE0-D3(BJ)": -1.3, "r²SCAN-D4": 1.6, "LC-ωPBE-D3(BJ)": -6.2, "ωB97M-V in C-PCM": -3.8}, "log10_of_the_dilute_rate_constant_from_the_separate_reactants_by_ωB97M-V_L_per_mol_s": -2.6}, {"celsius": 80, "barrier_by_ωB97M-V_kJ_per_mol": 99.8, "log10_of_the_rate_per_second_with_1_mol_per_L_of_etchant": {"ωB97M-V": -1.9, "PBE0-D3(BJ)": -0.8, "r²SCAN-D4": 1.6, "LC-ωPBE-D3(BJ)": -4.9, "ωB97M-V in C-PCM": -2.9}}], "net_reaction": {"about": "That bond's reaction with the neutral reagent, between separate molecules in the continuum with no explicit water, each at 1 mol/L but for water, which is pure. The path's own products may differ from these, as by taking up water. Against eight measured equilibria, ωB97M-V's net reactions are 28 kJ/mol (109%) too favourable for the four in which HF replaces a borate's OH, and 6 (47%) off on average for the rest.", "smiles": "CC(=O)OO + O[Si]12[SiH2][SiH]3[SiH2][SiH]([SiH2][SiH]([SiH2]3)[GeH2]1)[SiH2]2 >> CC(=O)O + O[Si]12[O][GeH2][SiH]3[SiH2][SiH]([SiH2][SiH]([SiH2]3)[SiH2]1)[SiH2]2", "free_energy_at_25_C_kJ_per_mol": {"ωB97M-V": -429.4, "PBE0-D3(BJ)": -404.5, "r²SCAN-D4": -410.3, "LC-ωPBE-D3(BJ)": -422.8, "ωB97M-V in C-PCM": -426.2}, "energy_without_thermal_terms_by_ωB97M-V_kJ_per_mol": -436.4}, "starts_in_the_search": 7565, "series": ["M(OH)–M′ in a ten-atom cage, as on a (111) face, in which what changes is the elements", "Si(OH)–Ge at a corner of a ten-atom cage cut from silicon and capped with H, as on a (111) face, with Si elsewhere with each etchant"], "structures_ang": {"the separate cluster": ["O -2.945 -1.892 1.691", "Si -1.679 -1.040 0.986", "Si 0.013 -0.554 2.547", "Si 1.805 0.537 1.488", "Si 1.036 2.537 0.530", "Si -0.632 2.065 -1.052", "Si 0.269 0.694 -2.731", "Si 1.049 -1.311 -1.795", "Si 2.697 -0.834 -0.195", "Ge -0.775 -2.444 -0.728", "Si -2.419 0.970 0.010", "H -3.428 -1.461 2.414", "H -0.528 0.317 3.629", "H 0.493 -1.815 3.180", "H 2.862 0.840 2.497", "H 2.168 3.249 -0.127", "H 0.489 3.428 1.592", "H -1.123 3.337 -1.657", "H -0.771 0.402 -3.758", "H 1.389 1.408 -3.406", "H 1.617 -2.182 -2.864", "H 3.847 -0.141 -0.842", "H 3.204 -2.101 0.401", "H -1.867 -2.778 -1.770", "H -0.280 -3.775 -0.117", "H -3.495 0.682 -0.981", "H -2.996 1.862 1.056"], "the reactants' complex": ["O 1.843 -0.367 -1.539", "Si 0.213 -0.392 -1.161", "Si -1.049 -1.281 -2.940", "Si -3.344 -1.244 -2.433", "Si -4.016 0.966 -2.016", "Si -2.777 1.838 -0.224", "Si -3.167 0.539 1.692", "Si -2.547 -1.689 1.295", "Si -3.777 -2.529 -0.517", "Ge -0.217 -1.791 0.741", "Si -0.501 1.816 -0.801", "O 4.030 2.198 1.164", "O 2.748 2.387 1.767", "C 2.299 1.291 2.417", "C 0.977 1.559 3.065", "O 2.904 0.238 2.451", "O 3.324 -2.382 -0.704", "O 4.926 -0.918 0.940", "O 3.452 1.794 -1.335", "H 4.288 -0.357 1.435", "H -0.623 -2.684 -3.211", "H -0.810 -0.493 -4.183", "H -4.116 -1.792 -3.586", "H -5.470 0.997 -1.692", "H -3.801 1.803 -3.230", "H -3.199 3.246 0.036", "H -2.401 1.087 2.844", "H -4.616 0.604 2.037", "H -2.814 -2.510 2.511", "H -5.235 -2.488 -0.214", "H -3.403 -3.950 -0.762", "H 0.148 -3.251 0.375", "H 0.638 -1.396 1.960", "H -0.311 2.596 -2.058", "H 0.306 2.472 0.260", "H 3.783 2.056 0.186", "H 0.675 2.609 2.973", "H 0.228 0.913 2.583", "H 1.044 1.269 4.124", "H 2.782 -2.958 -0.141", "H 2.394 -1.160 -1.259", "H 5.438 -0.296 0.402", "H 3.931 -1.903 -0.080", "H 2.846 1.014 -1.435", "H 2.980 2.540 -1.736"], "saddle 1": ["O -2.628 -1.042 -0.009", "Si -0.958 -0.820 -0.263", "Si -0.354 0.944 -1.691", "Si 1.915 0.851 -2.297", "Si 3.269 0.467 -0.421", "Si 2.770 -1.616 0.534", "Si 3.058 -3.291 -1.084", "Si 1.553 -2.893 -2.836", "Si 2.220 -0.886 -3.844", "Ge -0.673 -2.625 -1.960", "Si 0.549 -1.726 1.297", "O -1.396 0.681 1.253", "O -0.168 1.357 1.532", "C -0.031 1.712 2.821", "C 1.330 2.289 3.069", "O -0.899 1.556 3.661", "O -3.097 2.409 0.874", "O -4.569 0.824 -0.546", "O -3.572 2.495 3.438", "H -2.982 -1.884 -0.334", "H -0.650 2.295 -1.142", "H -1.156 0.807 -2.943", "H 2.303 2.151 -2.921", "H 4.700 0.477 -0.841", "H 3.093 1.558 0.576", "H 3.693 -1.864 1.682", "H 2.803 -4.620 -0.460", "H 4.462 -3.295 -1.587", "H 1.633 -4.006 -3.829", "H 3.647 -0.952 -4.271", "H 1.401 -0.609 -5.059", "H -1.082 -4.030 -1.422", "H -1.581 -2.423 -3.211", "H 0.471 -1.132 2.659", "H 0.218 -3.174 1.450", "H -2.304 1.669 1.003", "H 1.759 2.723 2.158", "H 1.266 3.037 3.869", "H 1.985 1.468 3.404", "H -3.791 1.914 0.322", "H -3.442 2.538 1.813", "H -4.579 1.038 -1.492", "H -3.897 0.105 -0.445", "H -2.673 2.155 3.633", "H -3.612 3.368 3.861"], "intermediate 1": ["O -2.680 -0.620 -0.268", "Si -0.976 -0.406 -0.340", "Si -0.096 1.108 -1.915", "Si 2.190 0.779 -2.353", "Si 3.369 0.380 -0.366", "Si 2.637 -1.612 0.630", "Si 2.873 -3.378 -0.896", "Si 1.494 -2.927 -2.736", "Si 2.428 -1.057 -3.792", "Ge -0.725 -2.379 -1.967", "Si 0.376 -1.478 1.263", "O -1.401 1.029 0.883", "O -0.159 1.629 1.255", "C -0.102 1.966 2.552", "C 1.238 2.538 2.895", "O -1.021 1.807 3.336", "O -3.221 2.940 0.287", "O -4.440 0.775 0.973", "O -3.502 0.607 3.325", "H -3.048 -1.310 -0.838", "H -0.293 2.536 -1.530", "H -0.822 0.923 -3.207", "H 2.741 2.005 -3.007", "H 4.825 0.271 -0.668", "H 3.198 1.524 0.572", "H 3.465 -1.882 1.844", "H 2.474 -4.650 -0.230", "H 4.298 -3.523 -1.312", "H 1.517 -4.092 -3.673", "H 3.866 -1.279 -4.118", "H 1.724 -0.762 -5.073", "H -1.267 -3.738 -1.409", "H -1.539 -2.214 -3.295", "H 0.314 -0.858 2.618", "H -0.115 -2.878 1.430", "H -2.415 2.375 0.404", "H 1.823 1.745 3.389", "H 1.781 2.873 2.003", "H 1.105 3.365 3.607", "H -3.248 3.164 -0.656", "H -4.147 1.704 0.669", "H -3.792 0.162 0.469", "H -4.133 0.714 1.962", "H -2.611 1.031 3.269", "H -3.982 1.096 4.011"], "saddle 2": ["O -1.012 -0.721 2.175", "Si -0.336 -0.576 0.589", "Si 2.024 -0.579 0.594", "Si 2.955 -1.134 -1.489", "Si 2.637 -3.431 -1.826", "Si 0.333 -3.862 -1.822", "Si -0.510 -2.831 -3.750", "Si -0.317 -0.517 -3.451", "Si 1.932 0.098 -3.204", "Ge -1.565 0.069 -1.482", "Si -0.675 -2.967 0.109", "O -0.540 1.205 0.664", "O 0.044 1.869 1.964", "C 0.548 3.075 1.761", "C 0.701 3.590 0.367", "O 0.860 3.703 2.775", "O -0.703 2.544 4.835", "O -2.942 2.360 1.392", "O -2.328 1.042 3.508", "H -1.076 -1.613 2.547", "H 2.510 -1.603 1.568", "H 2.610 0.724 1.025", "H 4.417 -0.825 -1.482", "H 3.319 -4.180 -0.732", "H 3.242 -3.874 -3.115", "H 0.103 -5.337 -1.907", "H -1.944 -3.178 -3.956", "H 0.241 -3.289 -4.954", "H -0.892 0.207 -4.624", "H 2.020 1.554 -2.892", "H 2.660 -0.124 -4.487", "H -2.037 1.534 -1.675", "H -2.866 -0.783 -1.496", "H -2.129 -3.313 0.011", "H -0.168 -3.804 1.248", "H -1.685 1.640 4.043", "H 1.216 4.558 0.391", "H 1.260 2.866 -0.243", "H -0.292 3.703 -0.093", "H -0.106 2.999 4.195", "H -1.154 3.252 5.321", "H -3.727 2.045 0.918", "H -2.171 1.977 0.910", "H -2.685 1.609 2.732", "H -1.770 0.321 3.039"], "the products' complex": ["O 1.023 2.275 -1.211", "Si 0.139 0.873 -1.129", "Si -2.090 1.371 -0.505", "Si -3.531 -0.484 -0.642", "Si -3.242 -1.651 -2.657", "Si -0.984 -2.240 -2.908", "Si -0.277 -3.543 -1.077", "Si -0.924 -2.751 1.044", "Si -3.154 -2.028 1.085", "Ge 0.452 -0.869 1.589", "Si 0.212 -0.237 -3.192", "O 0.851 -0.172 -0.071", "O 0.391 3.810 0.909", "C 0.588 3.395 2.055", "C -0.391 3.599 3.172", "O 1.656 2.706 2.390", "O 3.351 2.277 0.493", "O 4.589 -0.100 1.031", "O 3.185 -1.380 -0.918", "H 0.846 2.936 -0.492", "H -2.165 1.945 0.866", "H -2.587 2.403 -1.458", "H -4.940 -0.001 -0.544", "H -4.102 -2.867 -2.641", "H -3.660 -0.810 -3.814", "H -0.832 -3.090 -4.126", "H 1.202 -3.711 -1.103", "H -0.882 -4.895 -1.244", "H -0.702 -3.819 2.060", "H -4.068 -3.190 0.904", "H -3.439 -1.419 2.413", "H -0.255 0.266 2.351", "H 1.834 -1.177 2.187", "H 1.614 -0.508 -3.611", "H -0.452 0.557 -4.263", "H 2.316 -0.994 -0.660", "H -0.956 2.659 3.295", "H 0.129 3.804 4.118", "H -1.093 4.405 2.927", "H 2.304 2.556 1.608", "H 2.783 2.114 -0.285", "H 4.262 -0.423 1.885", "H 3.807 1.416 0.683", "H 4.137 -0.667 0.357", "H 3.055 -2.339 -0.871"]}, "run_times": ["search by a learned potential (OrbMol-v2) plus a model of solvation (45 atoms): 1,008 s on 32 vCPUs (AMD EPYC).", "convergence of saddles, with the descents to their ends, by B3LYP-D4 in C-PCM water, in PySCF, 3 runs (45 atoms): 3,408 to 5,732 s each on 32 vCPUs (AMD EPYC, Intel Xeon).", "relaxation of the lowest candidates by B3LYP-D4 in C-PCM water, in PySCF, 3 runs (45 atoms): 1,961 to 2,570 s each on 32 vCPUs (AMD EPYC, Intel Xeon).", "vibrations by B3LYP-D4 in C-PCM water, in PySCF, 22 runs (27 to 45 atoms): 943 to 4,870 s each on 32 vCPUs (AMD EPYC, Intel Xeon).", "def2-TZVPD single points in PySCF, in four functionals in SMD water, and in ωB97M-V also in C-PCM and a vacuum, 7 runs (45 atoms): 1,593 to 2,631 s each on 16 vCPUs (AMD EPYC, Intel Xeon).", "search by a learned potential (OrbMol-v2) plus a model of solvation, 3 runs (18 to 28 atoms): 45 to 634 s each on 16 vCPUs (AMD EPYC).", "relaxation of the lowest candidates by B3LYP-D4 in C-PCM water, in PySCF, 2 runs (27 to 28 atoms): 77 to 460 s each on 16 vCPUs (AMD EPYC).", "relaxation of the lowest candidates by B3LYP-D4 in C-PCM water, in PySCF, 3 runs (8 to 18 atoms): 30 to 246 s each on 4 vCPUs (AMD EPYC).", "vibrations by B3LYP-D4 in C-PCM water, in PySCF (18 atoms): 214 s on 16 vCPUs (AMD EPYC).", "search by a learned potential (OrbMol-v2) plus a model of solvation, 2 runs (8 to 9 atoms): 22 to 279 s each on 4 vCPUs (AMD EPYC).", "vibrations by B3LYP-D4 in C-PCM water, in PySCF, 2 runs (8 to 9 atoms): 50 to 58 s each on 4 vCPUs (AMD EPYC).", "def2-TZVPD single points in PySCF, in four functionals in SMD water, and in ωB97M-V also in C-PCM and a vacuum, 2 runs (27 to 28 atoms): 678 to 724 s each on 8 vCPUs (AMD EPYC).", "def2-TZVPD single points in PySCF, in four functionals in SMD water, and in ωB97M-V also in C-PCM and a vacuum, 3 runs (8 to 18 atoms): 44 to 325 s each on 4 vCPUs (AMD EPYC)."]}